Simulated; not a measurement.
{"formula": "Ga3AlSb4", "space_group": "P-43m", "property": "point defect", "of": {"defect": "Si on Ga's site"}, "method": {"name": "DD-RSH-CAM supercell at one k-point, with the atoms held where r²SCAN+rVV10 left them after a search in PBEsol, and corrected for its size", "program": "VASP 6.6.1, with our DFT code for the band gap and the permittivities, and pydefect 0.10.1 for the correction", "known_error": "Seventeen donors' levels were 0.19 eV from measured ones on average, but the six deeper than 0.1 eV were 0.4 off and the worst 1.7."}, "notes": ["Charges from +1 to −1 were calculated, in a supercell of 48 atoms whose images lie 10.6 Å apart. There, at one mean-value k-point, away from Γ, VASP relaxed nine defect structures with PBEsol, and then, with r²SCAN+rVV10, the best at each charge that the defect held. A relaxation stops, often at its first step in the second functional, once it is predicted to gain under 4 meV more in the first or 8 meV in the second, and that gain is counted. One that runs out of steps may have up to 50 meV left. The size correction (after Kumagai and Oba) uses a static permittivity of 14.8.", "A DX centre isn't ruled out, since the search has missed that deep state of charge −1 in other such donors. Only the nearest neighbours are listed, so longer bonds may be left out.", "A shallow level's depth isn't the hybrid's own, since the model takes its mass and permittivity from the study in r²SCAN.", "The remaining notes are on the crystal's structure and ground state.", "Without spin–orbit coupling, a narrow gap in r²SCAN+rVV10 of a compound of Sb, Te, Hg or Tl can be too wide as well as too narrow.", "With spin–orbit coupling a gap in r²SCAN+rVV10 is usually too narrow, so it needn't be nearer the real one than the gap without."], "values": {"host_band_gap_eV": 1.1, "stable_charges": [1, 0], "transition_levels": [{"charges": "+1/0", "above_valence_band_eV": 1.09, "below_conduction_band_eV": 0.01, "kind": "shallow donor"}]}, "structure": {"cell": {"a": 6.119}, "sites": [["Ga", "3c", 0, 0.5, 0.5], ["Al", "1a", 0, 0, 0], ["Sb", "4e", 0.2507, 0.2507, 0.2507]], "relaxed_in": "r²SCAN+rVV10", "starting_structure": "an ordered model of a disordered alloy, made by putting other elements into a structure from the Materials Project or the Crystallography Open Database and relaxing it with the learned potential PET-OMat"}, "ground_state": {"method": "r²SCAN+rVV10", "program": "our DFT code", "energy_above_hull_meV_per_atom": 2, "magnetic_order": "none"}, "notes_on_the_results": {"notes": ["VASP then ran DD-RSH-CAM on three of the defect's structures and on the perfect cell, with the atoms held. Those are the states that were stable in r²SCAN or might become so, and the hybrid hasn't tested any other charge. The valence-band top is the perfect cell's highest level, moved by r²SCAN's step from its k-point to the true top, and the gap of 1.1 eV is DD-RSH-CAM's by our DFT code. These values leave out spin–orbit coupling, which narrows the ground state's gap by 0.22 eV. DD-RSH-CAM's share of exact exchange falls from 100% at short range to 7% at long range, which is the inverse of the crystal's electronic permittivity, and is half way between at 0.4 Å.", "As the Fermi level rises through the gap, the defect's charge goes from +1 to 0. (+1/0) is shallow: no deeper state of its electron was found, and a hydrogen-like model with a calculated band mass of 0.18 free-electron masses binds it by roughly 0.011 eV. No negative state was found to be stable in the gap (though the crossing (+1/−1) lies only 0.38 eV inside the conduction band).", "Counting from the valence-band top, the study from r²SCAN+rVV10's energies, in HSE06's gap of 1.1 eV, has (+1/0) shallow, about 0.011 eV from the conduction-band bottom by a hydrogen-like model.", "At a charge of +1, it has 4 Sb at 2.61 Å, where Ga had 4 Sb at 2.65 Å."]}, "run_times": {"this_property": ["Our DFT code, r²SCAN DFPT permittivity and Born charges with their ground state (8 atoms, 256 k-points, 256-point k-mesh for the density and further k-points of its own for the field's response): 25 s on 16 vCPUs (AMD EPYC).", "Our DFT code, RPA@r²SCAN dielectric matrix at one q-point with its ground state (8 atoms, 4 k-points, 956 empty bands, 150 eV screening cutoff): 14 s on 16 vCPUs (AMD EPYC).", "Our DFT code, DD-RSH-CAM single point (8 atoms, 5×5×5 k-mesh): 35 s on 16 vCPUs (AMD EPYC).", "Our DFT code, DD-RSH-CAM's screened stand-in single point with band energies (8 atoms, 5×5×5 k-mesh, bands at 2 k-points): 46 s on 16 vCPUs (AMD EPYC).", "Our DFT code, r²SCAN single point, 2 runs (8 atoms): 6 s (54 k-points) and 10 s (256 k-points) on 4 vCPUs (AMD EPYC).", "Our DFT code, r²SCAN single point with band energies, 3 runs (8 atoms, 5×5×5 k-mesh): from 6 s (bands at 4 k-points) to 12 s (bands at 36 k-points) on 4 vCPUs (AMD EPYC), summing to 27 s.", "Our DFT code, HSE06 single point with band energies (8 atoms, 5×5×5 k-mesh, bands at 2 k-points): 44 s on 16 vCPUs (AMD EPYC).", "Our DFT code, r²SCAN DFPT Γ-point phonons, permittivity and Born charges with their ground state (8 atoms, 256 k-points, 256-point k-mesh for the density and further k-points of its own for the field's response): 49 s on 16 vCPUs (AMD EPYC).", "pydefect, finite-size charge corrections, 10 runs: 2 to 3 s each on 4 vCPUs, summing to 21 s.", "Its runs, timed or not, include those on the perfect crystal, and the semilocal search for the defect's structures."]}}